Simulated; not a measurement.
{"formula": "Ba4ZrAs4", "space_group": "P4_2/nmc", "property": "phonon spectrum", "method": {"name": "harmonic phonons by finite displacements in r²SCAN+rVV10", "program": "The DFT code for the forces and phonopy 4.13 for the interpolation, with our own scripts for the force constants and sums", "known_error": "In our tests of r²SCAN on insulators without moments, the highest optical frequency at Γ, without any longitudinal shift, was typically 1.3% from the measured one (91 crystals) and the entropy at 298 K 1.2% (62), with nine in ten within about 6 and 4%, but one soft polar mode was 30% too low."}, "notes": ["The force constants are from frozen waves at 6 distinct wavevectors, on a superlattice that is at least 14 Å across.", "The LO–TO splitting is from Born charges and ε∞ found by perturbation theory with r²SCAN.", "The optical frequencies at Γ are without the shift of the longitudinal modes.", "The sums over the modes are given whether or not the crystal survives to each temperature, and leave out anharmonicity and thermal expansion.", "An instability between the calculated wavevectors could be missed, as could a weak one to a uniform strain.", "The Debye temperature is that of a Debye spectrum with the same mean frequency, and can lie far from the usual one, which rests on the sound waves.", "The dispersion's lines are in the reciprocal axes of the conventional cell, and run from Γ up to the wave that doubles the primitive cell. A point with * is interpolated, which is least sure for the lowest branches, and can make a real mode imaginary. At ζ = 0 the longitudinal modes have their shift for that direction.", "The remaining notes are on the crystal's structure and ground state.", "The gap in r²SCAN+rVV10 is typically 20 to 30% too narrow, by our tests."], "structure": {"origin_choice": 2, "cell": {"a": 9.421, "c": 7.131}, "sites": [["Ba", "8g", 0.25, 0.0254, 0.5838], ["Zr", "2a", 0.75, 0.25, 0.75], ["As", "8g", 0.25, 0.5224, 0.044]], "relaxed_in": "r²SCAN+rVV10", "starting_structure": "a calculated one from the Alexandria database"}, "values": {"has_imaginary_modes": false, "highest_frequency_cm-1": 269, "optical_frequencies_at_gamma_cm-1": [37, 49, 49, 52, 54, 54, 57, 59, 65, 65, 66, 70, 70, 74, 79, 85, 85, 89, 89, 90, 96, 96, 96, 99, 99, 102, 103, 103, 104, 104, 105, 105, 109, 114, 115, 115, 118, 118, 120, 123, 126, 126, 137, 215, 219, 251, 251, 251, 251, 254, 257], "highest_longitudinal_frequency_at_gamma_cm-1": 269, "frequencies_at_zone_boundary_cm-1": {"M": [29, 29, 32, 32, 47, 47, 48, 48, 63, 63, 66, 66, 66, 66, 75, 75, 76, 76, 80, 80, 86, 86, 87, 87, 95, 95, 96, 96, 103, 103, 106, 106, 111, 111, 113, 113, 116, 116, 120, 120, 120, 120, 127, 127, 131, 131, 218, 218, 247, 247, 250, 250, 265, 265], "R": [31, 31, 39, 39, 43, 43, 48, 48, 55, 55, 64, 64, 65, 65, 70, 70, 74, 74, 79, 79, 86, 86, 92, 92, 99, 99, 102, 102, 105, 105, 108, 108, 109, 109, 115, 115, 117, 117, 121, 121, 129, 129, 132, 132, 136, 136, 220, 220, 248, 248, 254, 254, 257, 257], "X": [32, 32, 40, 40, 46, 46, 57, 57, 58, 58, 60, 60, 62, 62, 68, 68, 73, 73, 82, 82, 85, 85, 94, 94, 96, 96, 99, 99, 102, 102, 104, 104, 106, 106, 114, 114, 116, 116, 119, 119, 121, 121, 128, 128, 134, 134, 217, 217, 251, 251, 251, 251, 263, 263], "Z": [32, 32, 32, 32, 44, 44, 46, 46, 47, 47, 56, 56, 70, 70, 71, 71, 74, 74, 81, 81, 82, 82, 97, 97, 99, 99, 100, 100, 103, 103, 105, 105, 111, 111, 117, 117, 118, 118, 126, 126, 129, 129, 133, 133, 134, 134, 220, 220, 247, 247, 249, 249, 261, 261], "A": [43, 43, 43, 43, 43, 43, 48, 48, 56, 56, 56, 56, 63, 63, 69, 69, 78, 78, 78, 78, 83, 83, 92, 92, 103, 103, 105, 105, 105, 105, 105, 105, 114, 114, 114, 114, 118, 118, 122, 122, 129, 129, 129, 129, 131, 131, 220, 220, 253, 253, 253, 253, 253, 253]}, "dispersion_cm-1": {"(ζ, 0, 0)": {"ζ = 0": [0, 0, 0, 37, 49, 49, 52, 54, 54, 57, 59, 65, 66, 69, 70, 70, 74, 79, 85, 85, 89, 89, 90, 96, 96, 96, 99, 99, 102, 103, 103, 104, 105, 105, 109, 112, 114, 115, 118, 118, 120, 123, 126, 126, 137, 140, 215, 219, 251, 251, 251, 254, 257, 267], "ζ = 1/4*": [16, 21, 30, 40, 48, 50, 52, 53, 56, 58, 58, 63, 64, 66, 70, 72, 78, 78, 80, 82, 84, 90, 94, 94, 96, 97, 98, 98, 101, 102, 104, 105, 106, 107, 112, 114, 115, 115, 118, 120, 122, 122, 124, 128, 135, 139, 216, 219, 250, 251, 251, 253, 259, 266], "ζ = 1/2": [32, 32, 40, 40, 46, 46, 57, 57, 58, 58, 60, 60, 62, 62, 68, 68, 73, 73, 82, 82, 85, 85, 94, 94, 96, 96, 99, 99, 102, 102, 104, 104, 106, 106, 114, 114, 116, 116, 119, 119, 121, 121, 128, 128, 134, 134, 217, 217, 251, 251, 251, 251, 263, 263]}, "(ζ, ζ, 0)": {"ζ = 0": [0, 0, 0, 37, 49, 49, 52, 54, 54, 57, 59, 65, 66, 69, 70, 70, 74, 79, 85, 85, 89, 89, 90, 96, 96, 96, 99, 99, 102, 103, 103, 104, 105, 105, 109, 112, 114, 115, 118, 118, 120, 123, 126, 126, 137, 140, 215, 219, 251, 251, 251, 254, 257, 267], "ζ = 1/4*": [18, 21, 39, 47, 48, 48, 49, 52, 56, 60, 60, 61, 62, 65, 72, 73, 79, 79, 79, 80, 83, 87, 91, 93, 95, 96, 97, 99, 100, 104, 106, 106, 109, 110, 111, 112, 115, 117, 117, 119, 121, 122, 123, 129, 133, 136, 216, 218, 249, 249, 250, 252, 261, 266], "ζ = 1/2": [29, 29, 32, 32, 47, 47, 48, 48, 63, 63, 66, 66, 66, 66, 75, 75, 76, 76, 80, 80, 86, 86, 87, 87, 95, 95, 96, 96, 103, 103, 106, 106, 111, 111, 113, 113, 116, 116, 120, 120, 120, 120, 127, 127, 131, 131, 218, 218, 247, 247, 250, 250, 265, 265]}, "(0, 0, ζ)": {"ζ = 0": [0, 0, 0, 37, 49, 49, 52, 54, 54, 57, 59, 65, 65, 66, 70, 70, 74, 79, 85, 85, 89, 90, 92, 96, 96, 96, 99, 99, 102, 103, 103, 104, 104, 105, 109, 114, 115, 115, 118, 118, 120, 123, 126, 126, 137, 145, 215, 219, 251, 251, 251, 251, 254, 269], "ζ = 1/4*": [20, 20, 36, 40, 40, 40, 49, 49, 51, 56, 57, 57, 63, 68, 71, 73, 73, 76, 83, 83, 84, 91, 93, 99, 99, 99, 101, 101, 101, 104, 104, 104, 109, 109, 110, 115, 119, 119, 120, 120, 121, 128, 129, 129, 134, 142, 217, 220, 249, 249, 251, 251, 256, 266], "ζ = 1/2": [32, 32, 32, 32, 44, 44, 46, 46, 47, 47, 56, 56, 70, 70, 71, 71, 74, 74, 81, 81, 82, 82, 97, 97, 99, 99, 100, 100, 103, 103, 105, 105, 111, 111, 117, 117, 118, 118, 126, 126, 129, 129, 133, 133, 134, 134, 220, 220, 247, 247, 249, 249, 261, 261]}}, "density_of_states": {"bin_width_cm-1": 20, "percent_of_modes": [0, 6, 13, 16, 13, 24, 13, 0, 0, 0, 4, 0, 9, 2]}, "mean_frequency_cm-1": 111, "mean_frequency_by_element_cm-1": {"Ba": 77, "Zr": 185, "As": 126}, "debye_temperature_of_the_mean_frequency_K": 212, "widest_gap_cm-1": 70, "branch_groups": [{"branches": 46, "range_cm-1": [0, 145], "kinetic_energy_percent": {"Ba": 52, "As": 42}}, {"branches": 2, "range_cm-1": [215, 220], "kinetic_energy_percent": {"As": 98}}, {"branches": 6, "range_cm-1": [247, 269], "kinetic_energy_percent": {"Zr": 57, "As": 42}}], "zero_point_energy_meV_per_atom": 20.6, "vibrational_free_energy_meV_per_atom": {"50 K": 19, "100 K": 12, "200 K": -18, "298 K": -59, "600 K": -229, "1000 K": -514}, "vibrational_entropy_J_per_K_mol_atoms": {"50 K": 8.5, "100 K": 20.1, "200 K": 35.2, "298 K": 44.8, "600 K": 61.9, "1000 K": 74.6}, "isochoric_heat_capacity_J_per_K_mol_atoms": {"50 K": 13.1, "100 K": 19.9, "200 K": 23.4, "298 K": 24.2, "600 K": 24.8, "1000 K": 24.9}, "isochoric_specific_heat_at_298_K_J_per_g_K": 0.232, "mean_on_site_force_constant_N_per_m": {"Ba": 55, "Zr": 220, "As": 86}, "rms_displacement_along_one_axis_at_298_K_Å": {"Ba": 0.125, "Zr": 0.097, "As": 0.122}, "rms_displacement_along_one_axis_at_0_K_Å": {"Ba": 0.044, "Zr": 0.038, "As": 0.048}, "rms_displacement_by_axis_at_298_K_Å": {"Ba": {"c": 0.133, "perpendicular to c": 0.121}, "Zr": {"c": 0.095, "perpendicular to c": 0.099}, "As": {"c": 0.133, "perpendicular to c": 0.116}}}, "ground_state": {"method": "r²SCAN+rVV10", "program": "dft", "energy_above_hull_meV_per_atom": 3, "magnetic_order": "none"}, "notes_on_the_results": {"notes": ["The zone's boundary is listed only where a wave doubles the cell. The softest mode there has 52% of its kinetic energy on Ba and 40% on As. As moves furthest."]}, "run_times": {"this_property": ["r²SCAN+rVV10 single point (18 atoms, 64 k-points): 31 s on 4 vCPUs (AMD EPYC).", "r²SCAN+rVV10 single point, 39 runs: from 25 s (18 atoms, 64 k-points) to 1.7 min (36 atoms, 32 k-points) on 16 vCPUs, summing to 30 min.", "r²SCAN DFPT permittivity and Born charges with their ground state (18 atoms, 54 k-points, further k-points of its own for the field's response): 42 s on 16 vCPUs (AMD EPYC).", "phonopy, phonon spectrum and thermal properties from given force constants (18 atoms): 4 s on 4 vCPUs (AMD EPYC).", "phonopy, phonon density of states from given force constants (18 atoms): 3 s on 4 vCPUs (AMD EPYC).", "phonopy, phonon dispersion from given force constants (18 atoms): 3 s on 4 vCPUs (AMD EPYC).", "Together these used 8.1 vCPU-hours."]}}